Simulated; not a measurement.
{"material": "amorphous SiO₂/largely crystalline HfO₂ with an oxide layer of 75% Ce and 25% Ac", "family": "dipole layers between amorphous silica and largely crystalline hafnia", "design": {"dopant": "Ac", "codopant": "Ce", "share": 75}, "added_cations_1e14_per_cm2": {"Ac": 1.81, "Ce": 5.44}, "method": "Learned potentials made this structure. NEP89 quenched the two films, and PET-MAD relaxed them, and then, with every mass set to 25 u, melted the middle of the stack at 5000 K, held it at 3200 K for 4.5 ps, cooled it to 1400 K in 9 ps and then to 100 K, and relaxed it. r²SCAN at 500 eV (PAW, Γ point, dipole correction) then relaxed it for up to 12 steps, towards 0.12 eV/Å. Atoms tagged 0 stayed where the potentials put them, and those tagged 2 moved as one body. The undoped stacks' and crystalline oxides' values were calculated beforehand in the DFT code, with the same PAW files. A threshold shift is the vacuum step of a blank, which is the same stack with a layer of HfO₂, less this stack's.", "check_against_measurements": "This method missed its check: for six elements, differences between mean shifts were 0.32 V off, where 0.25 was allowed and predicting no change gives 0.44. That supports a large change's direction, and not its size. The other quantities are unchecked. No measured shift was compared for Ac. No measured shift was compared for Ce.", "limits": "There is no silicon channel, gate metal or fixed charge, and the layer was put at the interface by hand. The potentials have no explicit long-range electrostatics. PET-MAD's energies favour large dipoles more than r²SCAN's do, so it probably exaggerates differences between layers. The slab's free faces can set its gap. The melt's height is fixed by an assumed volume for each oxide, which the added thickness mostly repeats.", "note": "This is one small glass. Its step scatters from glass to glass by 0.6 to 1.2 V, depending on the layer, so only the mean of many is a prediction. A state's shares are as the DFT code divides it among the atoms, and another division would give other shares.", "zero_of_the_shifts": "The blank only adds HfO₂ to HfO₂, which should shift nothing, yet its vacuum step lies 0.26 ± 0.05 V from that of the stack with no layer, for an unknown cause. So the zero of these shifts is unsure by about that much, and those from the blank were mostly more negative than the measured ones.", "threshold_shift_of_all_cells_V": {"mean": -0.595, "standard_error": 0.069, "cells": 121, "mean_from_the_stack_with_no_layer": -0.328}, "r2SCAN": {"vacuum_step_hafnia_less_silica_eV": -2.259, "slab_gap_eV": 1.62, "highest_filled_state_shares": {"O": 0.92, "Si": 0.02, "Hf": 0.0, "Ce": 0.05, "Ac": 0.0}, "lowest_empty_state_shares": {"O": 0.04, "Si": 0.0, "Hf": 0.0, "Ce": 0.96, "Ac": 0.0}, "threshold_shift_V": 0.579, "largest_force_left_eV_per_angstrom": 0.12, "dopants": {"Ac": {"effective_coordination_number": 6.0, "oxygen_bond_angstrom": 2.573, "share_of_its_oxygens_on_Si": 0.75, "share_of_its_oxygens_on_Hf": 0.0}, "Ce": {"effective_coordination_number": 4.68, "oxygen_bond_angstrom": 2.221, "share_of_its_oxygens_on_Si": 0.59, "share_of_its_oxygens_on_Hf": 0.41}}, "Si_O_Si_bridges": 37, "oxygens_on_one_Si": 22, "O_O_bonds": 0}, "structure_from_the_learned_potentials": {"cell_angstrom": [10.5, 10.5, 30.0], "elements": "O O Si O O Si O Si Si O O O Si O O O O O O O O O O Si O O O O O Si Si O Si Si O O O O Si O O O O Si Si O Si Si Si O O Si Si O Si O O O Si O O O Si O Si O O Si O O O Si O O Hf O O O Hf O Hf O O O O O O Hf O O Hf O O O O O Hf O Hf O Hf O Hf O Hf Hf O Hf Hf Hf O Hf O O Hf O O Hf O Hf O Hf O O O O O O O O Hf Hf O Hf O O O O Hf O Hf O O O O O O O O O O Ce O Ce Ce O O O Ac Ce Ce O O Ac Ce O O", "tags": "10111001000001111011110001100110010111100010001010000010110100100001101012122121121112211211112112221122221222212121212211221221111211122221121211111111111111111111111", "positions_angstrom": [[6.545, 7.473, 11.369], [4.267, 9.809, 8.912], [3.927, 1.176, 11.663], [0.368, 9.979, 16.089], [10.03, 1.798, 15.613], [1.011, 0.326, 6.865], [6.202, 9.382, 6.992], [8.516, 1.103, 15.269], [4.406, 6.244, 7.334], [1.91, 1.123, 5.764], [3.037, 5.492, 7.724], [6.726, 3.792, 5.304], [10.164, 8.204, 6.752], [0.997, 6.263, 10.18], [8.834, 0.18, 13.989], [3.712, 10.171, 12.412], [10.079, 3.913, 10.675], [7.624, 4.59, 7.722], [2.288, 9.087, 10.453], [8.246, 2.679, 11.962], [1.491, 4.608, 12.176], [2.932, 1.083, 10.36], [8.337, 10.475, 7.982], [10.288, 6.881, 9.294], [7.386, 8.302, 9.031], [1.907, 3.935, 9.479], [8.538, 9.272, 11.37], [5.408, 3.419, 7.586], [9.9, 5.67, 8.288], [2.808, 8.816, 11.986], [5.333, 6.819, 12.208], [10.489, 1.35, 7.57], [3.357, 1.663, 6.29], [1.036, 4.672, 10.637], [8.288, 2.269, 6.651], [3.4, 4.107, 17.575], [1.46, 8.604, 12.819], [5.599, 10.089, 15.543], [7.853, 8.047, 10.569], [9.252, 4.658, 5.8], [2.946, 2.609, 7.571], [0.332, 9.541, 6.139], [3.884, 7.612, 12.147], [2.288, 4.052, 7.9], [7.985, 3.82, 6.332], [8.599, 2.178, 9.286], [9.292, 2.479, 10.725], [4.647, 9.438, 7.371], [2.801, 10.246, 9.434], [0.233, 6.815, 6.117], [1.908, 10.267, 8.089], [6.268, 4.406, 8.575], [8.918, 1.454, 7.889], [4.84, 5.424, 5.968], [3.845, 5.128, 18.772], [10.433, 8.205, 8.366], [8.085, 0.231, 16.614], [6.472, 3.92, 10.069], [7.622, 9.087, 7.646], [9.08, 6.991, 10.383], [4.16, 0.255, 6.518], [5.475, 5.844, 8.542], [0.883, 0.876, 15.425], [4.175, 7.852, 7.124], [10.364, 5.351, 6.756], [8.543, 8.26, 6.593], [1.026, 4.237, 6.899], [6.3, 5.374, 14.453], [3.762, 2.212, 12.905], [4.233, 2.712, 5.374], [7.674, 2.436, 15.04], [5.255, 3.833, 5.989], [6.512, 2.154, 18.36], [6.748, 0.789, 24.635], [6.3, 2.498, 20.385], [6.751, 4.289, 24.645], [1.497, 0.787, 24.636], [1.223, 9.819, 18.542], [2.793, 9.53, 24.267], [1.287, 0.725, 13.893], [6.551, 6.171, 20.477], [9.518, 2.537, 22.876], [5.565, 0.548, 21.066], [8.016, 1.166, 20.764], [1.719, 6.321, 16.012], [9.19, 7.789, 24.688], [6.796, 6.036, 22.684], [6.064, 0.402, 17.316], [4.204, 2.508, 19.74], [6.793, 9.539, 22.678], [1.936, 6.477, 20.405], [5.416, 7.86, 20.934], [5.439, 5.352, 18.849], [4.904, 5.312, 11.834], [6.797, 2.546, 22.682], [2.984, 9.163, 15.635], [9.55, 2.445, 20.242], [1.545, 6.033, 22.684], [2.795, 2.533, 24.27], [6.749, 7.79, 24.637], [7.515, 9.691, 20.684], [9.379, 9.524, 19.743], [8.044, 9.536, 24.262], [4.265, 9.532, 22.876], [0.131, 0.787, 23.162], [8.046, 2.535, 24.266], [2.815, 0.496, 20.661], [8.045, 6.036, 24.269], [2.794, 6.031, 24.271], [0.13, 7.786, 23.163], [3.938, 7.783, 24.694], [3.4, 1.992, 17.898], [3.943, 4.281, 24.696], [7.97, 3.667, 19.91], [5.379, 7.783, 23.166], [7.914, 6.067, 18.903], [4.268, 6.034, 22.883], [9.781, 10.24, 17.826], [1.497, 7.783, 24.639], [0.134, 4.286, 23.166], [2.767, 8.37, 20.427], [1.142, 9.722, 20.518], [9.19, 0.784, 24.687], [9.516, 9.537, 22.87], [9.773, 8.149, 17.585], [3.938, 0.778, 24.689], [1.548, 2.543, 22.683], [2.147, 1.471, 16.276], [0.317, 0.993, 21.093], [3.039, 4.713, 20.24], [4.348, 9.69, 20.119], [5.384, 4.286, 23.17], [5.74, 4.342, 21.151], [2.331, 2.653, 20.687], [0.402, 3.876, 20.992], [4.27, 2.536, 22.882], [1.543, 9.534, 22.68], [9.193, 4.284, 24.69], [5.379, 0.784, 23.164], [0.551, 6.089, 19.013], [9.438, 7.321, 19.332], [1.5, 4.286, 24.644], [6.444, 9.656, 19.003], [9.518, 6.036, 22.88], [9.668, 1.641, 18.477], [9.396, 4.453, 16.655], [5.435, 1.485, 11.191], [7.512, 4.942, 13.451], [3.103, 6.574, 18.614], [6.737, 5.471, 16.002], [0.341, 7.76, 20.994], [3.902, 0.448, 14.805], [8.008, 7.671, 20.813], [1.771, 8.166, 16.919], [0.953, 4.433, 17.083], [5.657, 6.78, 13.837], [1.22, 3.954, 15.102], [4.758, 1.782, 16.437], [2.966, 5.145, 13.878], [6.066, 3.356, 12.064], [10.216, 10.058, 12.464], [1.637, 2.564, 18.866], [10.283, 1.273, 11.196], [9.517, 3.763, 13.886], [7.445, 4.253, 17.562], [4.165, 0.032, 18.291], [5.154, 4.23, 14.273]]}, "structure_after_r2SCAN": {"cell_angstrom": [10.5, 10.5, 30.0], "elements": "O O Si O O Si O Si Si O O O Si O O O O O O O O O O Si O O O O O Si Si O Si Si O O O O Si O O O O Si Si O Si Si Si O O Si Si O Si O O O Si O O O Si O Si O O Si O O O Si O O Hf O O O Hf O Hf O O O O O O Hf O O Hf O O O O O Hf O Hf O Hf O Hf O Hf Hf O Hf Hf Hf O Hf O O Hf O O Hf O Hf O Hf O O O O O O O O Hf Hf O Hf O O O O Hf O Hf O O O O O O O O O O Ce O Ce Ce O O O Ac Ce Ce O O Ac Ce O O", "tags": "10111001000001111011110001100110010111100010001010000010110100100001101012122121121112211211112112221122221222212121212211221221111211122221121211111111111111111111111", "positions_angstrom": [[6.538, 7.47, 11.32], [4.267, 9.809, 8.912], [4.003, 1.13, 11.583], [0.522, 10.054, 15.819], [10.231, 1.915, 15.502], [1.011, 0.326, 6.865], [6.202, 9.382, 6.992], [8.685, 1.317, 15.2], [4.406, 6.244, 7.334], [1.91, 1.123, 5.764], [3.037, 5.492, 7.724], [6.726, 3.792, 5.304], [10.164, 8.204, 6.752], [1.018, 6.287, 10.166], [8.878, 0.49, 13.844], [3.77, 10.111, 12.307], [10.1, 3.945, 10.669], [7.624, 4.59, 7.722], [2.258, 9.088, 10.418], [8.334, 2.681, 11.951], [1.483, 4.65, 12.168], [2.959, 1.088, 10.329], [8.337, 10.475, 7.982], [10.288, 6.881, 9.294], [7.386, 8.302, 9.031], [1.936, 3.938, 9.488], [8.522, 9.28, 11.372], [5.408, 3.419, 7.586], [9.9, 5.67, 8.288], [2.803, 8.785, 11.93], [5.317, 6.784, 12.099], [10.489, 1.35, 7.57], [3.357, 1.663, 6.29], [1.062, 4.701, 10.614], [8.288, 2.269, 6.651], [3.615, 4.171, 17.293], [1.466, 8.635, 12.789], [5.802, 10.064, 15.36], [7.86, 8.053, 10.558], [9.252, 4.658, 5.8], [2.946, 2.609, 7.571], [0.332, 9.541, 6.139], [3.849, 7.546, 12.049], [2.288, 4.052, 7.9], [7.985, 3.82, 6.332], [8.599, 2.178, 9.286], [9.339, 2.488, 10.686], [4.647, 9.438, 7.371], [2.8, 10.247, 9.416], [0.233, 6.815, 6.117], [1.908, 10.267, 8.089], [6.268, 4.406, 8.575], [8.918, 1.454, 7.889], [4.84, 5.424, 5.968], [4.021, 5.204, 18.495], [10.433, 8.205, 8.366], [8.273, 0.327, 16.46], [6.524, 3.903, 10.048], [7.622, 9.087, 7.646], [9.093, 6.996, 10.397], [4.16, 0.255, 6.518], [5.475, 5.844, 8.542], [1.049, 0.967, 15.193], [4.175, 7.852, 7.124], [10.364, 5.351, 6.756], [8.543, 8.26, 6.593], [1.026, 4.237, 6.899], [6.443, 5.397, 14.303], [3.87, 2.146, 12.851], [4.233, 2.712, 5.374], [7.846, 2.677, 15.199], [5.255, 3.833, 5.989], [6.657, 2.209, 18.118], [6.946, 0.874, 24.361], [6.458, 2.572, 20.124], [6.949, 4.373, 24.371], [1.694, 0.872, 24.362], [1.418, 9.922, 18.281], [2.99, 9.614, 23.993], [1.346, 0.847, 13.637], [6.746, 6.233, 20.188], [9.716, 2.622, 22.602], [5.747, 0.62, 20.796], [8.188, 1.244, 20.507], [1.857, 6.33, 15.794], [9.387, 7.874, 24.414], [6.994, 6.12, 22.409], [6.253, 0.42, 17.094], [4.377, 2.571, 19.491], [6.99, 9.624, 22.404], [2.103, 6.548, 20.137], [5.599, 7.936, 20.675], [5.608, 5.446, 18.591], [4.926, 5.264, 11.745], [6.995, 2.63, 22.407], [3.128, 9.134, 15.358], [9.697, 2.542, 20.023], [1.742, 6.118, 22.409], [2.992, 2.618, 23.995], [6.946, 7.875, 24.363], [7.693, 9.768, 20.424], [9.556, 9.615, 19.473], [8.242, 9.62, 23.988], [4.462, 9.616, 22.602], [0.328, 0.872, 22.888], [8.243, 2.62, 23.992], [3.001, 0.558, 20.403], [8.243, 6.12, 23.994], [2.991, 6.115, 23.997], [0.328, 7.87, 22.888], [4.136, 7.868, 24.42], [3.614, 2.046, 17.63], [4.14, 4.366, 24.421], [8.123, 3.753, 19.635], [5.577, 7.868, 22.892], [8.11, 6.134, 18.639], [4.465, 6.118, 22.609], [9.991, 10.367, 17.601], [1.694, 7.867, 24.364], [0.331, 4.371, 22.892], [2.939, 8.431, 20.133], [1.331, 9.803, 20.249], [9.387, 0.868, 24.413], [9.714, 9.622, 22.596], [9.981, 8.255, 17.322], [4.135, 0.862, 24.415], [1.745, 2.628, 22.408], [2.364, 1.438, 16.037], [0.515, 1.088, 20.815], [3.196, 4.782, 19.945], [4.533, 9.743, 19.868], [5.582, 4.37, 22.896], [5.91, 4.421, 20.879], [2.509, 2.701, 20.413], [0.582, 3.968, 20.717], [4.467, 2.62, 22.608], [1.741, 9.619, 22.406], [9.39, 4.369, 24.415], [5.576, 0.868, 22.89], [0.704, 6.173, 18.748], [9.592, 7.402, 19.056], [1.698, 4.37, 24.37], [6.61, 9.689, 18.761], [9.715, 6.121, 22.605], [9.852, 1.785, 18.247], [9.59, 4.613, 16.42], [5.517, 1.402, 11.136], [7.657, 5.046, 13.298], [3.237, 6.626, 18.322], [6.869, 5.574, 15.844], [0.517, 7.84, 20.719], [4.089, 0.418, 14.613], [8.189, 7.758, 20.551], [1.862, 8.213, 16.648], [1.125, 4.483, 16.939], [5.638, 6.734, 13.733], [1.421, 3.907, 15.017], [4.959, 1.796, 16.169], [3.157, 5.089, 13.791], [6.16, 3.309, 12.019], [10.243, 10.116, 12.388], [1.851, 2.634, 18.58], [10.36, 1.287, 11.069], [9.759, 3.941, 13.649], [7.648, 4.232, 17.256], [4.348, 0.098, 18.045], [5.385, 4.165, 14.162]]}, "run_times": ["melt and quench of 2 cells with the learned potential PET-MAD, 64 runs (167 atoms): 2,176 to 5,663 s each on 4 vCPUs (AMD EPYC, Intel Xeon).", "r²SCAN relaxation, 126 runs (167 atoms): 623 to 8,731 s each on 16 vCPUs (AMD EPYC, Intel Xeon).", "HSE06 single point, 4 runs (167 atoms): 1,169 to 1,828 s each on 16 vCPUs (AMD EPYC, Intel Xeon).", "r²SCAN relaxation, with no result as it passed its time limit: 21,604 s on 16 vCPUs (Intel Xeon)."]}